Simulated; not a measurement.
{"formula": "KAl3(SO4)2(OH)6", "space_group": "R-3m", "property": "the elastic constants, and the bulk, shear and Young's moduli", "method": {"name": "small strains, starting from the crystal as relaxed in rev-vdW-DF2", "program": "VASP 6.6.1", "run_in": "rev-vdW-DF2", "as_run": ["VASP strained the relaxed crystal, in rev-vdW-DF2."], "by_quantity": ["bulk modulus: rev-vdW-DF2, Hill's mean"], "in_general": "The cell is strained slightly along each independent direction, its atoms are relaxed, and the elastic constants are read from the stresses, in the ground state's own method and magnetic order. The moduli are Hill's means for a dense polycrystal at 0 K. They say how a perfect crystal gives at first, and nothing of when it yields or breaks. Our DFT code, VASP or ABINIT gives the forces and stresses, and our own scripts fit the constants to them. Outside our DFT code they also relax the atoms, and they correct VASP's stress for its cutoff."}, "notes": ["VASP strained the relaxed crystal, in rev-vdW-DF2."], "structure": {"cell": {"a": 7.023, "c": 17.164}, "sites": [["K", "3a", 0, 0, 0], ["Al", "9d", 0.5, 0, 0.5], ["H", "18h", 0.1359, 0.8641, 0.5539], ["S", "6c", 0, 0, 0.3053], ["O", "6c", 0, 0, 0.3912], ["O", "18h", 0.1159, 0.8841, 0.7243], ["O", "18h", 0.1262, 0.8738, 0.1399]], "relaxed_in": "rev-vdW-DF2", "starting_structure": "a measured one from the Crystallography Open Database"}, "values": {"bulk_modulus_in_GPa": 65, "shear_modulus_in_GPa": 53, "Young's_modulus_in_GPa": 125}, "notes_on_the_results": {"notes": ["Elastic constants in GPa (atoms relaxed under strains of about 1%, x along a and y in the plane of a and b): C₁₁ = 186, C₁₂ = 47.5, C₁₃ = 26.7, C₃₃ = 74.5, C₄₄ = 46.8, C₁₄ = 4.5.", "A polycrystal, by Hill's mean: bulk modulus 65.0 GPa, shear modulus 53.0 GPa, Young's modulus 125 GPa, Poisson's ratio 0.18."]}, "run_times": {"this_calculation": ["The learned potential PET-OMat, finite-difference Hessian to precondition DFT's relaxation, 5 runs (26 atoms): 9 to 13 s each on 4 vCPUs (AMD EPYC), summing to 59 s.", "VASP, rev-vdW-DF2 relaxation in a fixed cell for the elastic constants, 5 runs (26 atoms, 4×4×4 k-mesh): from 92 s (2 steps) to 6.1 min (4 steps) on 32 vCPUs, summing to 21 min.", "Together these used 11 vCPU-hours."]}}